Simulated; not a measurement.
{"film": "amorphous In–Ga–Zn oxide (In:Ga:Zn = 1:3:2)", "defect": "one added H", "method": "Plane-wave PAW DFT in VASP 6.6.1, with the potentials In_d, Ga_d_GW, Zn, O and H, at 450 eV, in a periodic amorphous cell of about 72 metal atoms, made self-consistent at the one k-point (¼, ¼, ¼). Each run begins with a rough one in PBEsol, which in a charged cell gives a BRMIX warning, as it starts from neutral atoms. Every run is a single point at a structure that r²SCAN relaxed in our DFT code, in a cell that a learned potential had quenched. A defect's structure is a minimum from a search about one site. It needn't be the lowest there, nor its charge the stable one. The cell has one defect for about 100 O, and a uniform background cancels any charge. Its O are matched to the perfect film's by the least movement, which also names any vacant site, and a distance from the defect is from the nearest of that site and its H. r²SCAN and LAK are meta-GGAs, and HSE06 is a screened hybrid. A quadrupole coupling, as NMR sees it, is C_Q = eQV_zz/h, where V_zz is the largest principal value in size of the electric field gradient at the nucleus, with the atoms at rest and no spin. η is that tensor's asymmetry, from 0 to 1, and near 1 the sign of C_Q means little. Q is 2.85783 for ²H, −25.58 for ¹⁷O, 772 for ¹¹⁵In, 107 for ⁷¹Ga and 122 for ⁶⁷Zn, in mb (Pyykkö, Mol. Phys. 116, 1328, 2018), the last good to 8%. The cores are frozen, so their polarisation is left out. The atoms described are any H, any hydroxyl's O, the nearest metal to any H on metal and, where electrons are trapped, the nearby metal or pair of metals whose spheres gain most s electrons in r²SCAN. Beside an H, those must also match the metals that hold the electrons in our DFT code. If that leaves no O or no metal, the most changed one is added, which is that within 4 Å whose 1s level the defect moves most, up or down. In, Ga and Zn count as bonded to O within 2.65, 2.35 and 2.5 Å, and to H within 2.45, 2.2 and 2.25, and H to O within 1.3.", "film's_making": "The film is modelled by 8 cubic, periodic and stoichiometric cells of 168 atoms, with no surface and no hydrogen of their own. A learned potential cooled each from a melt, at 10 K/ps from 1,900 to 700 K, at no pressure. r²SCAN relaxed the cells to zero pressure, though a cube keeps a shear stress of about 1 GPa, and aged them: it put a vacancy (neutral, and +2) or a proton at each O, or a hydride beside each metal atom, relaxed, undid that and relaxed again, and kept any form that was over 0.04 eV lower with no O–O or metal–metal bond. A wider search can still find lower ones. A sputtered or ALD film isn't made so, and its structure may differ.", "known_errors": "Against PySCF's r²SCAN with all electrons in 11 small molecules, the gradients at In, Ga and Zn were on average 10 to 12% too small with the usual potentials, and 2 to 4% with semicore ones, which free the next s and p shells. With either they were about 4% too small at O, and 3% too large at H. In four cells of amorphous InGaZnO₄, semicore potentials raised In's by 10%, Ga's by 9% and Zn's by 4%. No value here is corrected for that. In five defects' cells with the usual potentials, a cutoff of 600 eV or four k-points moved an element's in r²SCAN by under 1% on average. No larger cell was tried, and no second code has repeated a film.", "lab_check": "Against seven measured couplings of Zn, Ga and O in crystalline oxides and hydroxides, r²SCAN's median miss was 20%, which misses our bar of 15%, LAK's 20% and HSE06's 18%. r²SCAN's were 20 to 26% too small at three Ga, 43% at the one Zn, and up to 17% too large at three O. With semicore potentials, which we tried afterwards, its median miss was 18%. We found none at In or H, or in a film.", "series": "Quadrupole couplings: added H atoms in amorphous In–Ga–Zn oxide (In:Ga:Zn = 1:3:2)", "cell": {"name": "cell 5, site 78", "atoms_with_no_defect": "In12 Ga36 Zn24 O96", "side_Å": 12.89, "film's_density_g/cm³": 5.48}, "charge": "−1", "hydrogen_is": "H on metal", "atoms_within_4_Å_of_the_defect_or_described_below,_by_their_numbers_in_this_cell,_xyz_in_Å": "H 168: 0.00 0.00 0.00; Ga 28: 1.25 -0.14 -0.90; O 149: -0.95 -1.98 0.79; O 158: 0.04 0.79 -2.30; O 89: 2.45 0.19 0.72; Zn 70: -1.02 2.10 -1.19; O 130: 0.55 2.54 1.26; O 77: -2.01 2.07 0.49; O 140: -0.80 0.29 2.82; Ga 36: -1.00 1.94 2.06; Ga 32: -1.80 -1.08 2.18; Ga 16: -2.02 -2.20 -0.66; O 78: 2.03 -1.69 -1.54; Ga 12: 2.27 1.90 1.39; Zn 59: -1.77 0.12 -2.84; O 97: 2.55 0.73 -2.05; O 93: -2.94 -0.86 -1.58; Ga 40: 2.68 -1.04 2.05; Zn 52: 0.45 -3.25 1.32; O 137: -0.97 -2.78 -2.09; O 162: -3.38 -0.38 1.33; O 148: 2.37 -2.79 1.43; Ga 41: -3.67 1.29 0.66; Zn 61: 0.91 -2.97 -2.48; Ga 23: 1.31 1.63 -3.40", "about_this_form": ["This form came from a search for H on metal, which usually isn't the lowest at this charge: in r²SCAN a hydroxyl beside a metal–metal bond is often lower."], "nuclei": [{"nucleus": "²H of atom 168", "is": "an H on metal", "neighbours_(and_how_many_O_each_metal_has)": "Ga at 1.55 Å (4 O); nearest O at 2.33 and 2.43 Å", "C_Q_MHz": {"r²SCAN": 0.077, "LAK": 0.08, "HSE06": 0.077}, "η": {"r²SCAN": 0.07, "LAK": 0.07, "HSE06": 0.07}}, {"nucleus": "¹⁷O of atom 158", "is": "the most changed O within 4 Å", "neighbours_(and_how_many_O_each_metal_has)": "Ga at 1.88 Å (5 O), Zn at 2.01 Å (4 O), Zn at 2.02 Å (4 O), Ga at 2.07 Å (4 O)", "from_the_defect_Å": 2.43, "in_the_perfect_film": "Ga at 1.87 Å (4 O), Zn at 2.03 Å (4 O), Ga at 2.08 Å (5 O), Zn at 2.11 Å (4 O)", "moved_from_there_Å": 0.39, "in_the_perfect_film_in_r²SCAN": {"C_Q_MHz": -2.74, "η": 0.84}, "C_Q_MHz": {"r²SCAN": -2.36, "LAK": -2.24, "HSE06": -2.49}, "η": {"r²SCAN": 0.5, "LAK": 0.58, "HSE06": 0.43}}, {"nucleus": "⁷¹Ga of atom 28", "is": "the nearest metal to an H on metal", "neighbours": "O at 1.85, 1.95, 2.05 and 2.07 Å; H at 1.55 Å; nearest metal Ga at 3.06 Å", "from_the_defect_Å": 1.55, "in_the_perfect_film": "O at 1.79, 1.86, 1.87 and 1.91 Å; nearest metal Ga at 2.97 Å", "moved_from_there_Å": 0.15, "in_the_perfect_film_in_r²SCAN": {"C_Q_MHz": 22.3, "η": 0.6}, "C_Q_MHz": {"r²SCAN": -40.0, "LAK": -40.1, "HSE06": -41.3}, "η": {"r²SCAN": 0.28, "LAK": 0.28, "HSE06": 0.28}}], "other_atoms_within_4_Å": {"columns": "the atom (and its neighbours), its distance from the defect in Å, C_Q in MHz in the perfect film in r²SCAN, the same here in r²SCAN, LAK and HSE06, and η here in r²SCAN", "rows": ["O 149 (Ga2Zn) 2.33 3.76 6.01 5.73 6.16 0.13", "O 89 (Ga3) 2.56 6.18 4.96 4.61 5.16 0.60", "Zn 70 (4 O) 2.62 15.2 15.4 15.8 15.6 0.84", "O 130 (InGa2) 2.89 4.40 4.82 4.47 5.02 0.72", "O 77 (Ga2Zn) 2.93 4.77 4.89 4.50 5.09 0.28", "O 140 (Ga2) 2.95 -5.16 -5.32 -4.98 -5.52 0.92", "Ga 36 (4 O) 3.00 14.6 -14.3 -14.2 -14.9 0.92", "Ga 32 (4 O) 3.02 18.5 21.0 21.1 21.6 0.56", "Ga 16 (4 O) 3.06 16.2 18.3 18.2 18.9 0.73", "O 78 (InGaZn2) 3.06 -3.42 -2.52 -2.43 -2.61 0.90", "Ga 12 (4 O) 3.27 -20.1 -14.7 -14.7 -15.4 0.79", "Zn 59 (4 O) 3.35 23.3 21.4 21.7 21.6 0.79", "O 97 (In2Ga2) 3.36 -0.74 -0.56 -0.50 -0.62 0.47", "O 93 (Ga2Zn) 3.44 4.91 4.92 4.68 5.00 0.48", "Ga 40 (4 O) 3.53 7.6 -10.9 -10.8 -11.4 0.54", "Zn 52 (4 O) 3.53 18.6 21.8 22.2 22.0 0.31", "O 137 (Ga2Zn) 3.61 4.87 4.87 4.52 5.07 0.48", "O 162 (Ga2Zn) 3.65 4.47 4.36 4.09 4.50 0.85", "O 148 (GaZn3) 3.93 2.79 2.62 2.54 2.68 0.28", "Ga 41 (4 O) 3.94 -19.8 -19.8 -19.8 -20.5 0.77", "Zn 61 (4 O) 3.98 11.7 10.9 11.1 11.1 0.53", "Ga 23 (5 O) 3.99 11.8 -12.6 -12.7 -13.2 0.11"]}, "run_times": ["r²SCAN ground state, with core levels and field gradients, in VASP, 2 runs (168 to 169 atoms): 362 to 504 s each on 16 vCPUs (AMD EPYC, Intel Xeon).", "LAK ground state, with core levels and field gradients, in VASP (169 atoms): 1,344 s on 16 vCPUs (AMD EPYC).", "HSE06 ground state, with core levels and field gradients, in VASP (169 atoms): 2,161 s on 16 vCPUs (Intel Xeon)."]}